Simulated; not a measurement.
{"formula": "FeGeOS", "space_group": "Pca2_1", "property": "refractive index and optical absorption", "method": {"name": "r²SCAN by independent particles, moved to HSE06's gap, without excitons, local fields, phonons or spin–orbit coupling", "program": "dft", "known_error": "We have no test on magnets, and in our tests on 54 other crystals with direct gaps over 1.2 eV, it missed the refractive index measured below the gap by 3% on average."}, "notes": ["The onsets share the error of HSE06's gap. In our tests on 44 magnetic insulators of 3d metals, HSE06 missed the measured gap, mostly an edge of absorption, by 0.7 eV on average, and was usually too wide.", "The remaining notes are on the crystal's structure and ground state.", "r²SCAN can choose the wrong magnetic order, or give one to a crystal that really has none."], "caution": "Some of these results are doubtful; see the notes after them.", "values": {"refractive_index_at_long_wavelengths": 2.54, "electronic_permittivity": 6.46, "refractive_index_at_589_nm": 2.86, "refractive_index_at_589_nm_by_polarisation": {"along a": 2.84, "along b": 2.68, "along c": 3.04}, "birefringence_at_long_wavelengths": 0.228, "birefringence_at_589_nm": 0.377, "abbe_number": null, "onset_of_direct_absorption_at_1_per_μm_eV": 2.32, "onset_above_band_gap_eV": 0.17, "onset_of_direct_absorption_at_10_per_μm_eV": 2.39, "direct_absorption_at_589_nm_per_μm": 0, "efficiency_of_an_ideal_solar_cell_0.5_μm_thick_by_direct_absorption_percent": 14.6}, "structure": {"cell": {"a": 7.645, "b": 6.8, "c": 5.331}, "sites": [["Fe", "4a", 0.0912, 0.1419, 0], ["Ge", "4a", 0.1106, 0.6209, 0.1099], ["O", "4a", 0.032, 0.4106, 0.9079], ["S", "4a", 0.097, 0.1292, 0.4456]], "relaxed_in": "r²SCAN", "starting_structure": "a calculated one from the Open Quantum Materials Database"}, "ground_state": {"method": "r²SCAN", "program": "dft", "energy_above_hull_meV_per_atom": 203, "magnetic_order": "antiferromagnetic"}, "notes_on_the_results": {"notes": ["Every transition is moved up by 1.43 eV, which makes the least direct gap 2.32 eV, as in HSE06. The band gap in HSE06 is 2.15 eV, and without phonons nothing is absorbed between the two.", "The transition across r²SCAN's least direct gap is weak: its Kane energy 2|p|²/m is 0.04 eV, as a mean over polarisations (0.00 along a, 0.11 along b and 0.00 along c). The first transition at that point whose mean Kane energy is 1 eV or more lies 2.41 eV higher. But absorption is strong just above that gap, so the transition across the least direct gap doesn't describe the edge.", "Up to 9 eV, the mean ε₂, smoothed by 0.1 eV, has peaks of 3.2 at 2.6 eV and 7.1 at 5.7 eV.", "The mean index rises by 0.0955 from 656 to 486 nm, for an Abbe number of 19.5, which doesn't count, since the crystal absorbs at or near those wavelengths.", "Sunlight (AM1.5G) offers 11.6 mA/cm² above the band gap of 2.15 eV, of which a film 500 nm thick on a mirror, with no reflection at its front, absorbs 8.6 by direct transitions. With only the radiative loss of a perfect absorber with that gap, a film's efficiency would be 14.6%. That is as uncertain as the absorption near the edge.", "The shift exceeds the gap that it corrects, so the strength of the absorption near the edge is uncertain. Where that absorption is strong, the index is uncertain too, even at long wavelengths. In a magnet one shift for all transitions is crude, and those within an ion's own shell, which colour many such crystals, are missing. Its magnetic order, with its orbitals, has less symmetry than the given structure, and so adds to any difference between polarisations. Domains, or warmth, would average that part out.", "The order of its spins splits polarisations that the given structure makes alike, so the spread of the onsets is unsure, and the birefringence may owe something to that order.", "The remaining notes are on the crystal's structure and ground state.", "Another structure of this formula, one from OQMD in space group P2_12_12_1, lies 35 meV per atom below the crystal.", "In its magnetic order, a distortion shifts atoms by up to 0.01 Å, which is averaged out in the structure that is given.", "Without a U, the gap in r²SCAN of a compound with moments on an open d shell can be several times too narrow."]}, "run_times": {"this_property": ["HSE06 single point with band energies (32 atoms, 18 k-points, bands at 8 k-points, spin-polarised): 4.3 min on 32 vCPUs (Intel Xeon).", "r²SCAN single point with independent-particle optics (32 atoms, 72 k-points, 36-point k-mesh for the optics, 319 bands, k·p interpolation between the k-points, spin-polarised): 2.8 min on 16 vCPUs (AMD EPYC).", "r²SCAN single point with independent-particle optics (32 atoms, 72 k-points, 1 k-point for the optics, 83 empty bands, spin-polarised): 5.8 min on 16 vCPUs (Intel Xeon).", "Together these used 4.6 vCPU-hours."]}}